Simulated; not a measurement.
{"formula": "Lu6IrO12", "space_group": "R-3", "property": "lattice thermal conductivity", "of": {"temperature_K": 600}, "method": {"name": "the phonons' Boltzmann equation with three-phonon, four-phonon and isotope scattering but none by spins, and wave-like tunnelling between branches, on forces from r²SCAN", "program": "The DFT code, phono3py 4.13 and FourPhonon 1.3, with our own scripts for the force constants", "known_error": "In our test of r²SCAN near 300 K on 7 crystals with such strongly damped phonons, it was typically a factor of 1.4 from the measured value, and mostly too low. None of those was a metal or a magnet, or held hydrogen."}, "notes": ["The crystal is taken as perfectly ordered, and any mixing of its elements on one kind of site, as in a solid solution, would usually lower the conductivity, and greatly if their masses differ widely.", "The conductivity is a mean over directions, for the perfect lattice as it is at 0 K, whether or not that survives to this temperature.", "The force constants were fitted to the forces in 38 randomly displaced supercells, with Born charges found by perturbation theory with PBEsol+U, on the crystal as relaxed in that, with a U of 2.5 eV on Ir.", "The strongest bonds set the cubic forces' share, which says little of a loosely held atom.", "The carriers' medians are weighted by the heat that each mode carries, and that of the free path needn't be the product of the other two. These medians follow whichever modes still carry the heat, so more scattering can raise them.", "Branches are counted from the lowest at each wavevector.", "The phonons' mesh has 375 wavevectors, and a listed mode's share of the heat is that of all its equivalent wavevectors together. The modes nearest Γ also stand for the longer waves that the mesh misses, so their shares, and those of the lowest frequencies, depend on the mesh. The four-phonon rates are sampled at random, so the lifetime and share of a mode that is scattered mostly that way can be far off.", "Tunnelling between branches is in the conductivity, and is left out of the shares of the heat and of the medians.", "The grains' walls are taken to scatter every phonon. The values by axis within one grain have the bulk crystal's tunnelling.", "The heat capacity and the diffusivity too are the vibrations' alone.", "Wavevectors q are in the reciprocal axes of the conventional cell. After ≡ comes the shortest equivalent one.", "The values leave out spin–orbit coupling.", "The remaining notes are on the crystal's structure and ground state.", "With spin–orbit coupling a gap in r²SCAN is usually too narrow, so it needn't be nearer the real one than the gap without.", "The magnetic orders were compared without spin–orbit coupling, which is strong on Ir, and can change which is lowest.", "r²SCAN can choose the wrong magnetic order, or give one to a crystal that really has none."], "caution": "Some of these results are doubtful; see the notes after them.", "values": {"conductivity_W_per_m_K": 2.2, "conductivity_by_axis_W_per_m_K": {"a": 2.1, "b": 2.1, "c": 2.5}, "isotopically_pure_conductivity_W_per_m_K": 2.2, "conductivity_in_100_nm_grains_W_per_m_K": 1.8, "conductivity_by_axis_within_one_100_nm_grain_W_per_m_K": {"a": 1.7, "b": 1.7, "c": 2.1}, "frequency_below_which_heat_is_carried_in_100_nm_grains_cm-1": {"50%": 56, "90%": 352}, "percent_of_heat_by_the_lowest_three_branches_in_100_nm_grains": 67, "lattice_thermal_diffusivity_mm2_per_s": 0.72, "isochoric_heat_capacity_MJ_per_m3_K": 3.05, "heat_carriers": {"median_free_path_nm": 19, "median_speed_km_per_s": 2.5, "median_lifetime_ps": 5.6, "percent_of_heat_capacity_that_carries_half_the_heat": 0.47}, "frequency_below_which_heat_is_carried_cm-1": {"50%": 48, "90%": 222}, "percent_of_heat_by_frequency_cm-1": {"0 to 50": 51, "50 to 100": 27, "100 to 150": 9, "150 to 200": 2, "200 to 250": 1, "250 to 300": 1, "300 to 350": 1, "350 to 400": 1, "400 to 450": 1, "over 450": 5}, "percent_of_heat_by_branch": {"1": 18, "2": 38, "3": 18, "4": 1, "5": 1, "6": 1, "7 to 57": 23}, "modes_that_carry_the_most_heat": [{"branch": 2, "at": "q = (1/5, 0, 0)", "equivalent_wavevectors": 6, "frequency_cm-1": 23, "speed_km_per_s": 2.9, "lifetime_ps": 50, "percent_of_heat": 12.6}, {"branch": 3, "at": "q = (1/5, 0, 0)", "equivalent_wavevectors": 6, "frequency_cm-1": 40, "speed_km_per_s": 4.8, "lifetime_ps": 6.0, "percent_of_heat": 4.2}, {"branch": 3, "at": "q = (0, 1/5, 1/5)", "equivalent_wavevectors": 6, "frequency_cm-1": 56, "speed_km_per_s": 4.9, "lifetime_ps": 5.8, "percent_of_heat": 3.6}, {"branch": 2, "at": "q = (1/5, 0, 1/5)", "equivalent_wavevectors": 6, "frequency_cm-1": 31, "speed_km_per_s": 2.7, "lifetime_ps": 16, "percent_of_heat": 3.2}, {"branch": 1, "at": "q = (0, 0, 1/5)", "equivalent_wavevectors": 2, "frequency_cm-1": 21, "speed_km_per_s": 2.9, "lifetime_ps": 34, "percent_of_heat": 2.9}, {"branch": 2, "at": "q = (0, 0, 1/5)", "equivalent_wavevectors": 2, "frequency_cm-1": 21, "speed_km_per_s": 2.9, "lifetime_ps": 34, "percent_of_heat": 2.9}, {"branch": 3, "at": "q = (0, 0, 1/5)", "equivalent_wavevectors": 2, "frequency_cm-1": 38, "speed_km_per_s": 5.1, "lifetime_ps": 9.7, "percent_of_heat": 2.6}, {"branch": 3, "at": "q = (1/5, 0, 1/5)", "equivalent_wavevectors": 6, "frequency_cm-1": 54, "speed_km_per_s": 4.5, "lifetime_ps": 4.4, "percent_of_heat": 2.4}], "heat_capacity_weighted_anharmonic_linewidth_percent_of_frequency": 4.7, "cubic_forces_at_classical_thermal_displacements_percent_of_harmonic": 20, "four_phonon_percent_of_heat_carrying_phonons_scattering": 21, "tunnelling_percent_of_conductivity": 27}, "structure": {"cell": {"a": 9.59, "c": 9.107}, "sites": [["Lu", "18f", 0.0408, 0.2541, 0.6431], ["Ir", "3a", 0, 0, 0], ["O", "18f", 0.0311, 0.2217, 0.399], ["O", "18f", 0.0381, 0.1879, 0.8871]], "relaxed_in": "r²SCAN", "starting_structure": "a guess, made by putting other elements into another crystal's structure, and relaxing or resizing it with learned potentials"}, "ground_state": {"method": "r²SCAN", "program": "dft", "energy_above_hull_meV_per_atom": 0, "magnetic_order": "antiferromagnetic"}, "notes_on_the_results": {"notes": ["The forces are those of the antiferromagnetic state that was calculated, at 0 K. Its spins then have less symmetry than the crystal, so the fit averages the force constants over their domains, and misses the harmonic forces by 0.2%. Heat that the spins carry is left out, and so is their scattering of phonons. That scattering would lower the lattice's part, above all where the spins are disordered. In our test at 300 K, MnF₂, MnO and MnTe, and NiO and Fe₂O₃ with a U, came out at 0.7 to 1.4 times their measured conductivities, but Cr₂O₃ at 3.4 times.", "The conductivity would be 23% higher without four-phonon scattering, and unchanged in the relaxation-time approximation.", "Our own correction for the longest sound waves, which phono3py's mesh samples poorly, gives 13% of the conductivity.", "Tunnelling isn't calculated again for the mean values without four-phonon scattering, with one isotope of each element and in grains, but is held at 0.60 W/(m K).", "By the fitted force constants, the lowest optical mode at Γ is 84 cm⁻¹, with 94% of its kinetic energy on Lu; and the lowest mode of the waves that double the cell, at q = (0, 1/2, 1) ≡ (1/2, 1/2, 0), is 50 cm⁻¹, moving the atoms mostly perpendicular to c, with 87% of its kinetic energy on Lu and 13% on O.", "At 600 K its phonons are strongly damped. Heat then also shifts their frequencies, which is left out, and can change the value by a third or more.", "A separate calculation of its harmonic spectrum, by frozen waves, found no imaginary mode at its own wavevectors.", "The remaining notes are on the crystal's structure and ground state.", "The ground state's band edges weren't searched for again with spin–orbit coupling, so its gap with that may be too wide.", "Without a U, the gap in r²SCAN of a compound with moments on an open d shell can be several times too narrow."]}, "run_times": {"this_property": ["Drawing of randomly displaced supercells: 3 s on 4 vCPUs (Intel Xeon).", "r²SCAN single point, 42 runs (spin-polarised): from 79 s (152 atoms, 3 k-points) to 7.9 min (190 atoms, 6 k-points) on 16 vCPUs (AMD EPYC), summing to 2.1 h.", "PBEsol+U single point, 3 runs (38 atoms, spin-polarised): from 21 s (24 k-points) to 77 s (100 k-points) on 16 vCPUs (AMD EPYC), summing to 2.8 min.", "PBEsol+U relaxation (38 atoms, 40 k-points, spin-polarised, 5 steps): 42 s on 16 vCPUs (AMD EPYC).", "PBEsol+U single point with band energies, 3 runs (38 atoms, 100 k-points, spin-polarised): from 88 s (bands at 38 k-points) to 2.5 min (bands at 85 k-points) on 16 vCPUs (AMD EPYC), summing to 5.9 min.", "PBEsol+U DFPT permittivity and Born charges with their ground state (38 atoms, 100 k-points, spin-polarised): 3.9 h on 32 vCPUs (Intel Xeon).", "phono3py and FourPhonon, phonon Boltzmann transport with three-phonon scattering and randomly sampled four-phonon processes, after a fit of force constants to given forces (19 atoms, 375 three-phonon q-points): 3.4 min on 16 vCPUs (Intel Xeon).", "Together these used 161 vCPU-hours."]}}